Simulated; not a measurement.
{"formula": "Pd(AsF6)2", "space_group": "P-1", "property": "band gap", "method": {"name": "HSE06, without phonons or spin–orbit coupling, but for the values that name the coupling", "program": "dft", "known_error": "We have no test on such crystals, and in our tests on nine compounds of Pd, Pt or Ir without moments, none an oxide, fluoride or chloride, HSE06 missed the measured gap by 0.3 eV on average, either way."}, "notes": ["If this gap lies between the filled and the empty d levels of Pd, excitations within that shell can absorb light far below it.", "Coordinates of k are in the reciprocal axes of the conventional cell.", "The remaining notes are on the crystal's structure and ground state.", "A crystal with this formula and space group has been made, but this one began from another, predicted structure, and needn't have the same arrangement of atoms."], "caution": "The crystal's structure or ground state is in some doubt; see the notes after the results.", "values": {"band_gap_eV": 2.97, "gap_type": "direct", "valence_top_at": "zone-boundary point k = (0.5, 0.5, 0)", "conduction_bottom_at": "zone-boundary point k = (0.5, 0.5, 0)", "least_direct_gap_eV": 2.97, "band_gap_with_spin_orbit_eV": 2.95}, "structure": {"cell": {"a": 5.056, "b": 5.065, "c": 8.264, "alpha": 86.21, "beta": 76.09, "gamma": 68.38}, "sites": [["Pd", "1a", 0, 0, 0], ["As", "2i", 0.4746, 0.7658, 0.2693], ["F", "2i", 0.2821, 0.2011, 0.9362], ["F", "2i", 0.238, 0.7152, 0.4391], ["F", "2i", 0.2898, 0.1808, 0.6335], ["F", "2i", 0.26, 0.7094, 0.1282], ["F", "2i", 0.2783, 0.1189, 0.2596], ["F", "2i", 0.3293, 0.59, 0.7641]], "relaxed_in": "r²SCAN+rVV10", "starting_structure": "a guess, made by putting other elements into another crystal's structure, and relaxing or resizing it with learned potentials"}, "ground_state": {"method": "r²SCAN+rVV10", "program": "dft", "energy_above_hull_meV_per_atom": 46, "band_gap_eV": 0.99, "magnetic_order": "none"}, "notes_on_the_results": {"notes": ["The valence bands are as high at the zone-boundary point k = (0.5, 0.5, 0.5), to within 0.01 eV.", "The gap with spin–orbit coupling is HSE06's, less the 0.02 eV that the coupling takes from the gap in r²SCAN on this structure.", "The remaining notes are on the crystal's structure and ground state.", "The crystal lies 46 meV per atom above another structure of this formula, one from our own calculations in space group P-1 too, with much the same sites but 4% smaller in volume."]}, "run_times": {"this_property": ["HSE06 single point with band energies (15 atoms, 90 k-points, bands at 8 k-points): 50 s on 16 vCPUs (AMD EPYC).", "r²SCAN single point (15 atoms, 60 k-points): 15 s on 4 vCPUs (AMD EPYC).", "r²SCAN single point (15 atoms, 224 k-points): 12 s on 16 vCPUs (AMD EPYC).", "r²SCAN single point with band energies, 2 runs (15 atoms, 120 k-points): 9 s (bands at 47 k-points) and 35 s (bands at 359 k-points) on 16 vCPUs (AMD EPYC).", "r²SCAN+SOC single point with band energies (15 atoms, 90 k-points, with a search for the band edges over many further k-points): 18 s on 16 vCPUs (AMD EPYC).", "Together these used 34 vCPU-minutes.", "Of these, the runs added for a study of the band edges with spin–orbit coupling (methods run: r²SCAN, r²SCAN+SOC) used 21 vCPU-minutes.", "A calculation may also rest on runs that weren't added for it."]}}